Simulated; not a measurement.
{"formula": "ThCu2", "space_group": "P6/mmm", "property": "orbital make-up of the electronic states", "method": {"name": "r²SCAN, with Löwdin's projections of the states", "program": "our DFT code", "known_error": "In our tests on 61 crystals, our DFT code and VASP agreed within 0.05 eV on a centre and 1 point on a share nine times in ten, but another choice of orbitals often changes a share by 10 to 60% of itself, and typically moves a centre by 0.1 eV, or by 0.3 for an early metal's d and 0.7 for a metal's p."}, "notes": ["Our DFT code projects the states on free atoms' orbitals, made orthogonal by Löwdin's method, and our own script averages over energy, so counts and shares are approximate.", "A shell's centre is the mean energy of the middle 80% of its filled states, over all its element's atoms, and its marks are the means around their 10% and 90% points. Its count includes its share of the bonds, so a formally empty shell has one too.", "Energies are from the Fermi level, and states are counted down to −12 eV, or −17 for Th 6d. A shell may have gaps between its marks, so its centre is a mean and needn't be a level. Weight in a distant band can pull a mark far out, and the centre too.", "Densities of states are of both spins, and are converged to about 5%, except beside narrow peaks and in dips. Those at the Fermi level are averaged over about 0.1 eV, so beside a steep edge they take in its tail.", "The rest of the states lies in shells that aren't named, such as most elements' outer s, or in no orbital, as between the atoms. Most metals' empty p shells aren't projected on, so their neighbours' counts and shares take in part of that weight.", "The d shell of Th is wide enough to take in part of the neighbours' states, so its weight in the filled states and at the Fermi level can be too high.", "The f shell of Th is empty in the free atom, so its count is mixed in from other states, and its weight in the filled states and at the Fermi level depends much on the projection.", "These states are calculated without spin–orbit coupling, which would split Th 5f and Th 6d."], "caution": "The crystal's structure or ground state is in some doubt; see the notes after the results.", "structure": {"cell": {"a": 4.357, "c": 3.502}, "sites": [["Th", "1a", 0, 0, 0], ["Cu", "2d", "1/3", "2/3", 0.5]], "relaxed_in": "r²SCAN", "starting_structure": "a measured one from the Crystallography Open Database"}, "values": {"filled_shells": {"Th 6d": {"electrons_per_atom": 3.2, "centre_eV": -2.44, "lower_mark_eV": -5.0, "upper_mark_eV": -0.3}, "Th 5f": {"electrons_per_atom": 0.5, "centre_eV": -1.8, "lower_mark_eV": -4.1, "upper_mark_eV": -0.2}, "Cu 3d": {"electrons_per_atom": 9.6, "centre_eV": -3.42, "lower_mark_eV": -4.2, "upper_mark_eV": -2.6}}, "states_at_the_fermi_level_per_eV_per_atom": 0.61, "mean_states_per_eV_per_atom_in_ranges_from_the_fermi_level": {"−1.5 to 0 eV": 0.55, "−0.3 to 0 eV": 0.65, "0 to 0.3 eV": 0.63, "0 to 1.5 eV": 0.79}, "shares_at_the_fermi_level_percent": {"Th 6d": 55, "Th 5f": 15, "Cu 3d": 10, "the rest": 20}, "states_at_the_fermi_level_per_eV_per_atom_of_its_element": {"Th 6d": 1.01, "Th 5f": 0.28, "Cu 3d": 0.087}}, "ground_state": {"method": "r²SCAN", "program": "our DFT code", "energy_above_hull_meV_per_atom": 0, "magnetic_order": "none"}, "notes_on_the_results": {"notes": ["Within 1.5 eV of the Fermi level the density of states, per eV and atom and averaged over about 0.1 eV, is highest (1.08) at +0.75 eV. It stays above half of that from −0.97 to +1.33 eV. Within 1.5 eV of the Fermi level it is lowest (0.29) at −1.25 eV.", "The remaining notes are on the crystal's structure and ground state.", "Learned potentials relaxed some other structures of this formula and put them higher, and DFT didn't calculate them, so one may still be lower."]}, "run_times": {"this_property": ["Our DFT code, r²SCAN single point with density of states (3 atoms, 10×10×10 k-mesh, 5,491-point k-mesh for the density of states): 14 s on 4 vCPUs (AMD EPYC)."]}}